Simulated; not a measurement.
{"formula": "Mg2Ga13", "space_group": "R-3m", "property": "optical response and colour of a metal", "method": {"name": "r²SCAN", "program": "dft", "known_error": "In our tests on 21 metals, its reflectance near 633 nm missed the measured one by 4 percentage points in the median, but by 19 to 28 in copper, TiN and AuAl₂, and in an earlier test by 38 in VN."}, "notes": ["The spectrum is that of independent particles, without local fields or spin–orbit coupling. The free electrons' damping isn't calculated, but taken as 0.1 eV. The transitions between bands are smeared by 0.1 eV, and their lifetimes, which would smooth peaks and dips, are left out.", "A reflectance is a flat surface's at normal incidence, and the colour is that of its mirror reflection in daylight. They and ε are means over polarisations. The film is free-standing and has that mean ε, and the sunlight is AM1.5G. The sphere is far smaller than the wavelength, and a value for a range is a mean over photon energy.", "The lowest plasmon is taken as the first energy at which ε₁ rises through zero with an ε₂ under 2, or under 5 if that zero is sharp. The strongest peak of energy loss can lie far higher. Over 8 eV ε₁ often grazes zero, so the plasmon can be many eV wide, and another zero could have counted. Its energy hasn't been tested against measurement."], "values": {"unscreened_plasma_energy_of_free_electrons_eV": 4.66, "least_unscreened_plasma_energy_over_polarisations_eV": 3.88, "polarisation_of_plasmon_and_onset": "across c", "lowest_plasmon_eV": 13.56, "interband_onset_eV": null, "reflectance_percent": {"450 nm": 74, "550 nm": 74, "633 nm": 73, "650 nm": 72}, "permittivity_at_633_nm": {"ε1": -17, "ε2": 45}, "interband_ε2": {"0.5 eV": 120, "0.75 eV": 76, "1 eV": 77, "1.25 eV": 58, "1.5 eV": 48, "2 eV": 44, "3 eV": 18, "5 eV": 3.2}, "plasmonic_quality_−ε1/ε2_at_633_nm": 0.38, "colour_CIELAB": {"L*": 89, "a*": 0, "b*": 0, "C*": 0}, "sunlight_absorbed_by_an_opaque_piece_percent": 26, "daylight_through_a_10_nm_film_percent": 9, "width_of_hyperbolic_range_eV": 0.0, "absorption_of_a_small_sphere_in_water_um2_per_um3": {"400 to 700 nm": 7.0, "700 to 1350 nm": 2.5}, "mean_interband_ε2_from_800_to_2500_nm": 73}, "structure": {"cell": {"a": 7.618, "c": 17.501}, "sites": [["Mg", "6c", 0, 0, 0.2588], ["Ga", "3a", 0, 0, 0], ["Ga", "18h", 0.1198, 0.8802, 0.3974], ["Ga", "18h", 0.1245, 0.8755, 0.1286]], "relaxed_in": "r²SCAN", "starting_structure": "a calculated one from the Alexandria database"}, "ground_state": {"method": "r²SCAN", "program": "dft", "energy_above_hull_meV_per_atom": 101, "magnetic_order": "none"}, "notes_on_the_results": {"notes": ["The free electrons' plasma energy is 4.66 eV (5.0 across c and 3.9 along c). The plasmon is given for light polarised across c, where the crystal conducts best. With the transitions between bands, the lowest plasmon lies at 13.56 eV, where that polarisation's ε₁ rises through zero and ε₂, with the free electrons' part, is 0.11.", "For light polarised across c, the ε₂ of the transitions between bands is already over 1 at 0.3 eV, the lowest energy that is looked at, so no onset is given. A clear window, in which it stays under 1 just above the plasmon, is looked for only where the plasmon lies under 5 eV.", "At 633 nm, depending on the polarisation, it reflects 74% across c and 71% along c, a contrast of 3 points.", "The absorption of a small sphere of it in water has no strong, clear peak between 0.5 and 5 eV, but rises to 56 μm² per μm³ by 5 eV. The sphere's plasmon needs ε₁ near −3.5 and a small ε₂.", "From 0.43 eV to 1.04 eV, ε₁ is negative for one polarisation and positive for another, and that is the widest of several such stretches. But to count as hyperbolic it has to be larger in size than ε₂ in both, and no such range is 0.05 eV wide. Within that stretch it comes nearest at 0.84 eV, where ε is −25 + 74i across c and 25 + 81i along c."]}, "run_times": {"this_property": ["r²SCAN single point with independent-particle optics (15 atoms, 6×6×6 k-mesh, 181 bands, k·p interpolation between the k-points): 2.6 min on 4 vCPUs (Intel Xeon)."]}}